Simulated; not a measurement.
{"formula": "VCr3Ir4", "space_group": "I4/mmm", "property": "electric field gradients and quadrupole couplings", "method": {"name": "r²SCAN", "program": "dft", "known_error": "These runs use the DFT code's usual PAW data, as the ground state did."}, "notes": ["The gradients are for atoms at rest. Vzz is the tensor's principal value of largest size. A coupling is the size of eQVzz/h, for the isotope's tabulated quadrupole moment Q (Stone, IAEA, INDC(NDS)-0833, 2021). A site's number counts its element's sites in the structure's order.", "Spin–orbit coupling is left out, which can move the gradients at and beside Ir. In our tests it moved some heavy elements' by next to nothing, and Bi's in Bi₂Se₃ by over half.", "The gradients are those of the magnetic state, whose order, uneven filling of the orbitals or slight distortion can give a site a gradient or an asymmetry that the structure's symmetry forbids. Where it makes a site's atoms differ, the largest is given. An NQR line leaves out the hyperfine field of that order, which would split it.", "The remaining notes are on the crystal's structure and ground state.", "r²SCAN puts the magnetic metals Cr, Fe and Co too low in energy beside many of their compounds, so one that has been made can seem unstable, most of all where that element is among its competing phases.", "r²SCAN can give a metal moments that are too large, or that the real one lacks, and can choose the wrong order.", "r²SCAN's large moments on Cr made several metals' volumes over 5% too large in our tests."], "caution": "Some of these results are doubtful; see the notes after them.", "values": {"sites": {"V": {"Vzz_1e21_V_per_m2": -1.13, "asymmetry": 0.0, "isotope": "51V", "quadrupole_coupling_size_MHz": 1.42, "highest_NQR_line_MHz": 0.305}, "Cr1": {"Vzz_1e21_V_per_m2": -0.94, "asymmetry": 0.0, "isotope": "53Cr", "quadrupole_coupling_size_MHz": 3.4, "highest_NQR_line_MHz": 1.7}, "Cr2": {"Vzz_1e21_V_per_m2": -0.59, "asymmetry": 0.0, "isotope": "53Cr", "quadrupole_coupling_size_MHz": 2.15, "highest_NQR_line_MHz": 1.07}, "Ir": {"Vzz_1e21_V_per_m2": 10.2, "asymmetry": 0.13, "Vzz_axis": "along c", "isotope": "191Ir", "quadrupole_coupling_size_MHz": 201, "highest_NQR_line_MHz": 101}}}, "structure": {"cell": {"a": 3.879, "c": 14.556}, "sites": [["V", "2a", 0, 0, 0], ["Cr", "2b", 0, 0, 0.5], ["Cr", "4e", 0, 0, 0.25], ["Ir", "8g", 0, 0.5, 0.1215]], "relaxed_in": "r²SCAN", "starting_structure": "a calculated one from the Alexandria database"}, "ground_state": {"method": "r²SCAN", "program": "dft", "energy_above_hull_meV_per_atom": 15, "magnetic_order": "antiferromagnetic"}, "notes_on_the_results": {"notes": ["By Löwdin's projections in the DFT code, Ir's d orbitals hold 7.95 electrons, and dxy + dx²−y² − (dxz + dyz)/2 − dz² is −0.06, with z along the axis of Vzz. These counts move charge from anions to cations, so they compare only between sites with like neighbours, and to about 0.03 electron. A positive imbalance makes Vzz more positive, but uneven p orbitals, which aren't counted, often outweigh it.", "The gradient at Ir is less sure than the known error says.", "At V, Cr1 and Cr2, a coarser mesh of k-points may change the gradient by up to a quarter, or by 0.04 × 10²¹ V/m² where it is small."]}, "run_times": {"this_property": ["r²SCAN single point with electric field gradients (16 atoms, 864 k-points, spin-polarised): 58 s on 16 vCPUs (Intel Xeon).", "r²SCAN single point with electric field gradients on a coarser k-mesh as a check (16 atoms, 392 k-points, spin-polarised): 1.9 min on 4 vCPUs (Intel Xeon).", "r²SCAN single point (16 atoms, 392 k-points, spin-polarised): 38 s on 16 vCPUs (AMD EPYC).", "Together these used 33 vCPU-minutes."]}}